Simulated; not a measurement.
{"formula": "La2HfSe5", "space_group": "Pnma", "property": "effective masses", "method": {"name": "r²SCAN without spin–orbit coupling or phonons, as the bare bands' conductivity masses, averaged over each edge's carriers at 300 K", "program": "The DFT code and BoltzTraP2 26.3.1", "known_error": "In our tests against HSE06 with spin–orbit coupling, r²SCAN's mean masses were 8% off for the electrons of 12 semiconductors and 13% off for the holes of nine, which were mostly too light."}, "notes": ["A carrier's mass is the harmonic mean over directions.", "The distance to the next band is the least at one k-point, among the states within 0.1 eV of the edge.", "The remaining notes are on the crystal's structure and ground state.", "The gap in r²SCAN is typically 20 to 30% too narrow, by our tests."], "structure": {"cell": {"a": 12.05, "b": 8.554, "c": 7.77}, "sites": [["La", "8d", 0.1723, -0.0001, 0.0561], ["Hf", "4c", 0.0086, 0.25, 0.5728], ["Se", "4c", 0.0057, 0.25, 0.9414], ["Se", "4c", 0.1898, 0.25, 0.3593], ["Se", "4c", 0.2929, 0.25, 0.8399], ["Se", "8d", 0.0741, 0.5351, 0.6756]], "relaxed_in": "r²SCAN", "starting_structure": "a calculated one from the Materials Project"}, "values": {"electron_mass_mₑ": 0.79, "electron_masses_by_direction_mₑ": {"along b": 0.7, "along c": 0.77, "along a": 0.93}, "electron_density_of_states_mass_mₑ": 0.76, "effective_density_of_conduction_states_at_300_K_per_cm3": 1.7e+19, "conduction_bottom_at": "Γ", "distance_to_the_next_conduction_band_eV": 0.3, "hole_mass_mₑ": 0.52, "hole_masses_by_direction_mₑ": {"along c": 0.34, "along b": 0.51, "along a": 1.2}, "hole_density_of_states_mass_mₑ": 0.54, "effective_density_of_valence_states_at_300_K_per_cm3": 1e+19, "valence_top_at": "Γ", "distance_to_the_next_valence_band_eV": 0.21}, "ground_state": {"method": "r²SCAN", "program": "dft", "energy_above_hull_meV_per_atom": 0, "magnetic_order": "none"}, "run_times": {"this_property": ["r²SCAN single point with band energies, 6 runs (32 atoms, 18 k-points): from 24 s (bands at 20 k-points) to 2.7 min (bands at 320 k-points) on 16 vCPUs (AMD EPYC), summing to 10 min.", "BoltzTraP2, band interpolation and Boltzmann transport (32 atoms, 5 bands, 376 irreducible k-points): 5 s on 4 vCPUs (Intel Xeon).", "Together these used 2.7 vCPU-hours."]}}